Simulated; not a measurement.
{"formula": "TaMo2Fe9", "space_group": "R-3m", "property": "relaxed structure and formation energy", "method": {"name": "r²SCAN", "program": "dft", "known_error": "On magnetic metals in our tests, it missed measured formation enthalpies by 0.08 eV per atom and volumes by 2% on average. Its competing phases and elements may have used any of our builds. Put on one zero, their energies agreed within 0.13 meV per atom in nine of ten, but about one magnetic run in fifty ended in another state."}, "notes": ["A learned potential took the relaxation's first steps, and DFT finished it. No distortion of lower symmetry was looked for, except any that an order of spins or orbitals brings, so the crystal may be unstable against one.", "The values with spin–orbit coupling rest on a further run, with no atom moved and the spins started along c. All the others leave it out.", "The hull is built from a list of measured and predicted phases of these elements, in the same method. Most of those were relaxed by a learned potential and then loosely by DFT, which in a few left the potential's cell as it was.", "In our tests the cohesive energies of 22 transition metals missed by 0.4 eV per atom on average, and a compound carries its elements' errors in proportion.", "The states at the Fermi level are averaged over about 0.1 eV.", "A label such as Fe1 counts that element's sites, in the structure's order.", "The formation energy is relative to bcc Ta, bcc Mo and ferromagnetic bcc Fe.", "Our list of phases has no other structure of this formula, so none was compared.", "r²SCAN puts the magnetic metals Cr, Fe and Co too low in energy beside many of their compounds, so one that has been made can seem unstable, most of all where that element is among its competing phases. In our tests, the formation energies of CoSb, Co₂P, Zr₂Co, HfCo₂, FeGe, FeSi and Cr₃Si lay about 0.1 to 0.2 eV per atom above measured ones, but those of Pt's alloys with Cr or Fe (CrPt₃, FePt, FePt₃ and Fe₃Pt) lay about as far below.", "r²SCAN can give a metal moments that are too large, or that the real one lacks, and can choose the wrong order."], "values": {"formation_energy_eV_per_atom": 0.167, "energy_above_hull_meV_per_atom": 212, "cohesive_energy_eV_per_atom": 4.93, "band_gap_eV": 0.0, "states_at_fermi_level_per_eV_per_atom": 0.8, "unenhanced_sommerfeld_coefficient_mJ_per_K2_per_mol_of_atoms": 1.89, "density_g_per_cm3": 9.34, "volume_Å3_per_atom": 12.97, "magnetic_order": "ferrimagnetic", "kind_of_order_is_decided_in_this_method": true, "net_moment_μB_per_formula_unit": 21.17, "formation_energy_with_spin_orbit_eV_per_atom": 0.166, "band_gap_with_spin_orbit_eV": 0.0, "states_at_fermi_level_with_spin_orbit_per_eV_per_atom": 0.81, "dimensions_of_bonding": 3, "is_polar": false, "nearest_neighbours_Å": {"Fe–Fe": 2.38, "Mo–Fe": 2.75, "Ta–Fe": 2.76}, "neighbours": {"Ta": "18 Fe (6 at 2.76 and 12 at 3.12 Å) and 2 Mo at 3.46 Å", "Mo": "12 Fe (3 at 2.75, 3 at 2.80 and 6 at 2.81 Å), 3 Mo at 2.91 Å and 1 Ta at 3.46 Å", "Fe1": "6 Fe at 2.38 Å and 6 Mo at 2.80 Å [icosahedron]", "Fe2": "9 Fe (3 at 2.42, 3 at 2.45 and 3 at 2.76 Å) and 3 Ta at 2.76 Å", "Fe3": "7 Fe at 2.38 to 2.45 Å, 3 Mo (1 at 2.75 and 2 at 2.81 Å) and 2 Ta at 3.12 Å [icosahedron]"}, "lowest_mixture_of_other_formulas": [{"formula": "Fe", "share_of_atoms": 0.75}, {"formula": "TaMo2", "space_group": "I4/mmm", "share_of_atoms": 0.25, "formation_energy_eV_per_atom": -0.182, "structure_is_from": "OQMD"}], "energy_above_that_mixture_meV_per_atom": 212}, "structure": {"cell": {"a": 4.784, "c": 23.559}, "sites": [["Ta", "3a", 0, 0, 0], ["Mo", "6c", 0, 0, 0.1471], ["Fe", "3b", 0, 0, 0.5], ["Fe", "6c", 0, 0, 0.3328], ["Fe", "18h", 0.1655, 0.8345, 0.2485]], "relaxed_in": "r²SCAN", "before_relaxation": {"source": "a calculated one from the Alexandria database", "space_group": "R-3m", "cell": {"a": 4.701, "c": 22.913}, "sites": [["Ta", "3a", 0, 0, 0], ["Mo", "6c", 0, 0, 0.1388], ["Fe", "3b", 0, 0, 0.5], ["Fe", "6c", 0, 0, 0.3352], ["Fe", "18h", 0.1628, 0.8372, 0.2484]]}}, "run_times": {"relaxation_and_ground_state": ["The learned potential PET-OMat, first guess at the structure, which DFT may not use (12 atoms): 7 s on 4 vCPUs (AMD EPYC).", "r²SCAN single point, 3 runs (12 atoms, spin-polarised): from 40 s (64 k-points) to 73 s (256 k-points, light settings) on 4 vCPUs (Intel Xeon), summing to 3.0 min.", "r²SCAN relaxation, 3 runs (spin-polarised): from 46 s (12 atoms, 256 k-points, 7 steps) to 78 s (24 atoms, 120 k-points, 7 steps) on 16 vCPUs (Intel Xeon), summing to 3.0 min.", "r²SCAN single point, 7 runs (12 atoms, 256 k-points, light settings): from 15 s to 2.7 min (spin-polarised) on 4 vCPUs (Intel Xeon), summing to 6.0 min.", "r²SCAN single point, 9 runs (spin-polarised): from 13 s (24 atoms, 128 k-points, light settings) to 2.0 min (12 atoms, 256 k-points, light settings) on 16 vCPUs, summing to 6.6 min.", "r²SCAN single point with band energies (12 atoms, 784 k-points, bands at 154 k-points, spin-polarised): 40 s on 16 vCPUs (Intel Xeon).", "r²SCAN single point with density of states (12 atoms, 108 k-points, 864-point k-mesh for the density of states, spin-polarised): 35 s on 16 vCPUs (Intel Xeon).", "r²SCAN+SOC single point with density of states (12 atoms, 108 k-points, 864-point k-mesh for the density of states): 21 s on 16 vCPUs (AMD EPYC).", "Together these used 3.6 vCPU-hours."]}}